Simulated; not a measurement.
{"property": "adsorption energy", "adsorbate": "PH3", "adsorbate_name": "phosphine", "adsorbate_formula": "H3P", "surface": "bare Nb(110)", "series": ["Adsorption of the hydrides of Si, P, S and Cl on bare Nb(110), changing the element", "Adsorption of PH3 on the close-packed faces of bare metals, changing the metal"], "definition": "The energy of the slab with one adsorbate, less those of the relaxed clean slab and the free adsorbate, so that a negative one means binding. It has no zero-point, thermal or spin–orbit term.", "method": "Plane-wave PAW DFT, with a dipole correction and Gaussian smearing of 0.2 eV, extrapolated to none. r²SCAN+rVV10 relaxed the slabs at a cutoff of 570 eV with a Γ-centred 3×3 mesh. rev-vdW-DF2, vdW-DF2 and RPBE each relaxed the lowest structure and its references again, with no search of its own (so a looser form may be lower in it) and with the slab scaled to its own lattice, at 510 eV (570 for vdW-DF2). The free adsorbate is in a box, at Γ with 0.01 eV of smearing. The DFT code's cutoffs are the middle of a smooth edge, and its single points have its search for lower electronic states. The slab's runs have no spin.", "slab": "The slab was cut from the bulk crystal, with 4 atomic layers. The lowest 2 are held at the bulk's places. Its cell has 64 Nb, and one adsorbate on one side, which is 0.81 per nm².", "search": "The learned potential PET-MAD with D3 and another learned potential proposed poses from 208 starts and 48 further moves. DFT took a few steps in 11 trials, and went on to relax 3. The search was for the whole molecule, and didn't look for its reactions, whose products may lie much lower. Starts were put in contact, so a barrier may lie between the gas and a structure here.", "known_errors": "Against 16 measured energies of NH₃ and small organic molecules on Cu, Ag, Au and Pt, r²SCAN+rVV10 failed our check. It missed them by 0.22 eV on average (31% of their mean), always binding too strongly, and changes between like cases by 0.22 eV (42%). The other methods' errors in the energies were 11% in rev-vdW-DF2, 34% in vdW-DF2 and 55% in RPBE (4 cases). None of those adsorbates had P. Against the RPA on its own structures, on Cu, Ru, Mo and TiN, r²SCAN+rVV10 bound molecules more strongly by 0.42 eV on average (44%, in 38 cases), and atoms and radicals by 0.45 eV (12%, in 17). rev-vdW-DF2 did so by 21% and 13%. In 70 random cases, two searches that were at least as thorough as this one differed by over 0.05 eV in five (by up to 1.2 eV, or about 50%), and in a sixth only one of them found a minimum with the molecule whole. So a lower structure is missed in a few per cent or more. In 25 cases, 1.3 to 2 times the area moved the energy by 0.02 eV on average (1%), and 0.19 at most. On ten metallic faces two more held layers moved CO's and O's energies by 0.06 eV on average (2%), and by 0.13 at most.", "doubts": ["Some of these results are doubtful; see the notes after them."], "adsorption_energy_eV": {"r²SCAN+rVV10": -2.09, "rev-vdW-DF2": -1.77, "vdW-DF2": -0.85, "RPBE": null}, "why_null": {"RPBE": "It didn't keep this form in that functional. It is split into PH2 (bonded to the surface's Nb) and H (bonded to the surface's Nb). Within the adsorbate 1 P–H bond opened."}, "agreement": "The 3 functionals agree on the sign. They span 1.24 eV, or 59% of r²SCAN+rVV10's value.", "lower_product_from_another_start": {"about": "So in r²SCAN+rVV10 the whole adsorbate is at best metastable. The barrier to this wasn't calculated and may be high, and other products may lie lower.", "binding": "It is split into P (bonded to the surface's Nb) and 3 × H (bonded to the surface's Nb). Within the adsorbate 3 P–H bonds opened.", "energy_from_the_same_zero_eV": {"r²SCAN+rVV10": -4.88, "rev-vdW-DF2": -4.32, "vdW-DF2": -3.48, "RPBE": -3.72}}, "in_r²SCAN+rVV10": {"geometry": {"about": "A bond here is a distance within 0.4 Å of the sum of two covalent radii, or 0.3 Å with H.", "binding": "Its P is bonded to 3 Nb of the surface; 2 of its H are each bonded to 1 Nb of the surface.", "bonds_to_the_surface": {"adsorbate P (which had bonds to 3 H) to surface Nb": {"ang": [2.49, 2.5, 2.51], "bond_index_ICOBI": [0.58, 0.41, 0.42]}, "adsorbate H (which had bonds to 1 P) to surface Nb": {"ang": [1.91, 1.93], "bond_index_ICOBI": [0.34, 0.3]}}, "height_of_its_lowest_P_over_the_outermost_Nb_ang": 1.73, "its_most_changed_bonds_free_and_adsorbed_ang": {"P–H": [[1.419, 1.676], [1.419, 1.649], [1.419, 1.415]]}, "angles_free_and_adsorbed_deg": {"at its bonded P": [[92.8, 92.8, 92.8], [86.5, 87.1, 98.5]]}, "largest_move_in_the_slab_but_for_H_ang": {"Nb": 0.22}, "shortest_distance_to_its_periodic_images_ang": 8.91}, "parts_of_the_energy_eV": {"straining_the_slab": 0.2, "straining_the_adsorbate": 0.9, "joining_the_two_in_those_shapes": -3.19}, "rVV10's_term_within_the_whole_eV": -0.24, "bader_charges_e": {"net_on_the_adsorbate's_atoms": -0.94, "at_its_closest_bonds_before_and_after": {"adsorbate P (which had bonds to 3 H)": [1.52, 0.22], "adsorbate H (which had bonds to 1 P)": [-0.51, -0.34], "surface Nb": [-0.11, 0.19]}}, "dipole_of_the_free_adsorbate_debye": 0.64, "work_function_clean_and_covered_eV": [4.67, 4.45], "d_band_centre_of_the_clean_site_from_the_fermi_level_eV": {"Nb": 0.98}, "vibrations": {"about": "Harmonic and unscaled. The slab is fixed but for atoms bonded to the adsorbate (unless 6.5 or more times as heavy as their partner), so some modes are partly the slab's. The zero-point change is with all of it fixed. The adsorbed list has only modes with over 12% of their kinetic energy on the adsorbate. Modes against the surface are rough, and those under 100 cm⁻¹ aren't listed.", "free_per_cm": [2404, 2403, 2392, 1132, 1132, 1000], "adsorbed_per_cm": [2371, 1466, 1456, 945, 868, 586, 527, 373, 332, 277, 251, 223], "change_of_zero_point_energy_on_adsorption_eV": -0.06}, "structure": {"about": "In Å, from the slab's nearest atom, with z along the outward normal.", "cell_ang": [[11.411, 0.0, 0.0], [-3.804, 10.758, 0.0], [0.0, 0.0, 24.0]], "adsorbate": ["P -1.56 1.09 1.64", "H -0.39 -0.09 1.87", "H -1.57 1.25 3.04", "H -2.90 0.16 1.83"], "nearest_atoms_of_the_slab": ["Nb 0.00 0.00 0.00", "Nb -3.09 0.12 -0.08", "Nb -1.13 2.85 -0.07", "Nb -4.00 2.82 -0.08", "Nb 0.85 -2.68 -0.07", "Nb -2.04 -2.61 -0.13", "Nb -5.92 0.09 -0.10", "Nb 2.79 0.05 -0.09", "Nb -4.91 -2.60 -0.12", "Nb -2.06 1.43 -2.32"]}}, "as_the_other_functionals_relaxed_it": {"rev-vdW-DF2": {"lattice_longer_by_percent": 0.0, "bond_from_its_P_to_Nb_ang": 2.5}, "vdW-DF2": {"lattice_longer_by_percent": 2.6, "bond_from_its_P_to_Nb_ang": 2.54}}, "orbital_levels_from_the_vacuum_eV": {"about": "An empty level within 1.2 eV of the vacuum is left out.", "r²SCAN+rVV10": {"free_adsorbate": {"highest_filled": -6.95}}}, "notes_on_the_results": {"doubts": ["It counts as whole, but has 1 P–H bond stretched by over 18%, and so has gone part of the way to a reaction."]}, "runs_below": "They are those on the slab with its adsorbate, and any that ran out of memory. The references' had like inputs, and are left out with their warnings. The first steps were stopped after six on purpose, which the DFT code can call a failure.", "run_times": ["relaxations with a learned potential, and not DFT (68 atoms): 12 s on one shared H100.", "search for poses with the learned potential PET-MAD-S 1.6.0 and D3 (68 atoms): 497 s on 16 vCPUs (Intel Xeon).", "r²SCAN+rVV10 first steps from several poses in the DFT code, 4 runs (68 atoms): 494 to 1,371 s each on 8 vCPUs (AMD EPYC, Intel Xeon).", "r²SCAN+rVV10 relaxation, 2 runs (68 atoms): 270 to 1,748 s each on 8 vCPUs (AMD EPYC, Intel Xeon).", "r²SCAN+rVV10 forces at displaced structures, for vibrations, in the DFT code (68 atoms): 4,829 s on 8 vCPUs (AMD EPYC).", "run in the DFT code that needed more memory: 490 s on 8 vCPUs (AMD EPYC).", "r²SCAN+rVV10 single point (68 atoms): 331 s on 16 vCPUs (AMD EPYC).", "r²SCAN+rVV10 single point (68 atoms): 386 s on 8 vCPUs (AMD EPYC).", "rev-vdW-DF2 relaxation, 2 runs (68 atoms): 173 to 547 s each on 8 vCPUs (AMD EPYC, Intel Xeon).", "rev-vdW-DF2 single point, 2 runs (68 atoms): 95 to 146 s each on 8 vCPUs (Intel Xeon).", "vdW-DF2 relaxation, 2 runs (68 atoms): 382 to 472 s each on 8 vCPUs (AMD EPYC, Intel Xeon).", "vdW-DF2 single point, 2 runs (68 atoms): 132 to 156 s each on 8 vCPUs (AMD EPYC).", "RPBE relaxation, 2 runs (68 atoms): 172 to 1,070 s each on 8 vCPUs (AMD EPYC, Intel Xeon).", "RPBE single point, 2 runs (68 atoms): 66 to 133 s each on 8 vCPUs (AMD EPYC, Intel Xeon)."]}